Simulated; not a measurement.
{"formula": "Ag3PuBr2F6", "space_group": "C2/m", "property": "relaxed structure and formation energy", "method": {"name": "r²SCAN+U (U = 1 eV on Pu)", "program": "dft", "known_error": "On 18 oxides and halides of Np and Pu in our tests, each left out of the fit of its elements' energies, it missed measured formation enthalpies by 0.04 eV per atom on average, but, partly against estimated enthalpies, it put some halides 0.05 to 0.27 too low."}, "notes": ["DFT took every step of the relaxation. No distortion of lower symmetry was looked for, except any that an order of spins or orbitals brings, so the crystal may be unstable against one.", "The values with spin–orbit coupling rest on a further run, with no atom moved and the spins started along c. All the others leave it out.", "The hull is built from a list of measured and predicted phases of these elements, in the same method. Most of those were relaxed by a learned potential and then loosely by DFT, which in a few left the potential's cell as it was.", "The energies of the metals with a U, and of O₂, F₂ and Cl₂, each have a shift that is fitted to measured formation enthalpies.", "The density takes Pu's mass number as 244.", "A label such as Ag1 counts that element's sites, in the structure's order.", "The formation energy is relative to fcc Ag, Pu's fitted energy, solid Br₂ and F₂'s fitted energy.", "Our list of phases has no other structure of this formula, so none was compared.", "The moments on plutonium are the spins alone, without the orbital moment, which opposes the spin and is usually as large or larger. The real moments on plutonium, and their order, may be quite different, or they may vanish.", "Plutonium has no stable isotope, so this crystal is radioactive.", "Its two gaps alone don't show whether spin–orbit coupling has inverted the bands.", "The formation energy isn't corrected for spin–orbit coupling.", "In our tests on NpO₂ and PuO₂, the gap in r²SCAN+U was 0.9 to 1.4 eV too narrow (against the measured gaps in McCleskey et al., J. Appl. Phys. 113, 013515, 2013).", "r²SCAN+U can choose the wrong magnetic order, or give one to a crystal that really has none."], "caution": "Some of these results are doubtful; see the notes after them.", "values": {"formation_energy_eV_per_atom": -2.023, "energy_above_hull_meV_per_atom": 94, "band_gap_eV": 0.08, "gap_is_direct": true, "least_direct_gap_eV": 0.08, "density_g_per_cm3": 5.82, "volume_Å3_per_atom": 20.01, "magnetic_order": "ferromagnetic", "kind_of_order_is_decided_in_this_method": false, "net_moment_μB_per_formula_unit": 3.0, "band_gap_with_spin_orbit_eV": 0.18, "dimensions_of_bonding": 3, "is_polar": false, "nearest_neighbours_Å": {"Pu–F": 2.07, "Ag–F": 2.52, "Ag–Br": 2.57}, "neighbours": {"Ag1": "4 F at 2.52 Å and 2 Br at 2.69 Å", "Ag2": "2 Br at 2.57 Å and 2 F at 2.71 Å [AgBr₂F₂, flat, with angles of 89, 91 and 180°; 2 more F at 2.98 Å]", "Pu": "6 F (2 at 2.07 and 4 at 2.08 Å) [PuF₆ octahedron, angles 86 to 94°]", "Br": "3 Ag (2 at 2.57 and 1 at 2.69 Å)", "F1": "1 Pu at 2.07 Å and 2 Ag at 2.71 Å", "F2": "1 Pu at 2.08 Å and 1 Ag at 2.52 Å"}, "shortest_distances_of_other_pairs_Å": {"Ag–Ag": 3.56, "Ag–Pu": 3.94}, "lowest_mixture_of_other_formulas": [{"formula": "Ag2PuF6", "space_group": "P-62m", "share_of_atoms": 0.375, "formation_energy_eV_per_atom": -2.712, "structure_is_from": "our own calculations"}, {"formula": "Ag3Br4", "space_group": "C2/m", "share_of_atoms": 0.292, "formation_energy_eV_per_atom": -0.418, "structure_is_by_analogy": true}, {"formula": "PuF4", "space_group": "C2/c", "share_of_atoms": 0.208, "formation_energy_eV_per_atom": -3.89, "structure_is_from": "the Materials Project"}, {"formula": "AgF2", "space_group": "Pbca", "share_of_atoms": 0.125, "formation_energy_eV_per_atom": -1.342, "structure_is_from": "the Materials Project"}], "energy_above_that_mixture_meV_per_atom": 94}, "structure": {"cell": {"a": 14.068, "b": 7.122, "c": 4.794, "beta": 90.83}, "sites": [["Ag", "2a", 0, 0, 0], ["Ag", "4f", 0.25, 0.25, 0.5], ["Pu", "2d", 0, 0.5, 0.5], ["Br", "4i", 0.1838, 0, 0.1624], ["F", "4i", 0.375, 0, 0.7225], ["F", "8j", 0.0579, 0.2871, 0.7466]], "relaxed_in": "r²SCAN+U (U = 1 eV on Pu)", "before_relaxation": {"source": "a calculated one from the Alexandria database", "space_group": "C2/m", "cell": {"a": 14.561, "b": 7.2, "c": 5.057, "beta": 95.09}, "sites": [["Ag", "2a", 0, 0, 0], ["Ag", "4f", 0.25, 0.25, 0.5], ["Pu", "2d", 0, 0.5, 0.5], ["Br", "4i", 0.1814, 0, 0.1758], ["F", "4i", 0.3761, 0, 0.6827], ["F", "8j", 0.0548, 0.289, 0.7505]]}}, "notes_on_the_results": {"notes": ["The lowest orders that were compared lie within 1 meV per magnetic atom of each other, so in this method the crystal would order only below about 10 K, if at all, unless other pairs of spins couple more strongly.", "Through its 2 Br and 4 F, Ag1 shares corners with 4 Ag (Ag–Br–Ag 121°) and 4 Pu. Through its 2 Br and 2 F, Ag2 shares edges with 2 Ag, and corners with 2 Ag (Ag–Br–Ag 121°) and 2 Pu. Through its 6 F, Pu shares corners with 8 Ag.", "Started from a learned potential's guess instead, DFT relaxes the crystal into another form, which isn't clearly lower.", "The magnetic order is undecided, since the lowest states are too close to rank with confidence.", "Occupations of the f shells' natural orbitals, out of 1 for each spin, with U = 1 eV on Pu: Pu, majority 0.98 × 3, 0.33, 0.28, 0.27, 0.01 and minority 0.18, 0.17 × 2, 0.07, 0.06 × 2, 0.00. These 5f orbitals are found without spin–orbit coupling, which would mix them, so the real states are combinations of them.", "The electrons with a U may settle in several states, and this is the lowest that a search found in this cell.", "The band gap is direct, at the zone-boundary point k = (1, 0, −0.5). Both edges of the gap belong to the majority spin. The conduction bands are as low at the zone-boundary point k = (0, 0, 0.5), to within 0.01 eV. Here k is in the reciprocal axes of the conventional cell."]}, "run_times": {"relaxation_and_ground_state": ["The learned potential PET-OMat, first guess at the structure, which DFT may not use (12 atoms): 12 s on 4 vCPUs (Intel Xeon).", "r²SCAN+U single point, 13 runs: from 17 s (12 atoms, 24 k-points, spin-polarised, light settings) to 98 s (24 atoms, 12 k-points, spin-polarised, light settings) on 4 vCPUs (Intel Xeon), summing to 13 min.", "r²SCAN+U single point, 33 runs (spin-polarised): from 10 s (12 atoms, 120 k-points, light settings) to 3.1 min (24 atoms, 60 k-points) on 16 vCPUs, summing to 26 min.", "r²SCAN+U search for the lowest filling of the orbitals, 4 runs (spin-polarised, light settings): from 19 s (12 atoms, 12 k-points) to 3.5 min (12 atoms, 9 k-points) on 4 vCPUs (Intel Xeon), summing to 7.5 min.", "r²SCAN+U relaxation, 9 runs (spin-polarised): from 61 s (12 atoms, 48 k-points, 5 steps) to 8.0 min (24 atoms, 48 k-points, 14 steps) on 16 vCPUs, summing to 35 min.", "r²SCAN+U single point with band energies, 4 runs (12 atoms, spin-polarised): from 48 s (120 k-points, bands at 10 k-points) to 5.0 min (480 k-points, bands at 11 k-points) on 16 vCPUs (Intel Xeon), summing to 11 min.", "r²SCAN+U+SOC single point with band energies, 2 runs (12 atoms, 120 k-points): 3.0 min (bands at 10 k-points) and 9.3 min (with a search for the band edges over many further k-points) on 16 vCPUs (Intel Xeon).", "Together these used 24 vCPU-hours."]}}